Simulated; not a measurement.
{"formula": "Y2Zn17", "space_group": "P6_3/mmc", "property": "electric field gradients and quadrupole couplings", "method": {"name": "r²SCAN", "program": "dft", "known_error": "In our tests on 74 crystals, 83 quadrupole couplings of various elements lay typically 10% from the measured ones, and within 25% four times in five, though small ones can be far off."}, "notes": ["The gradients are for atoms at rest. Vzz is the tensor's principal value of largest size. A coupling is the size of eQVzz/h, for the isotope's tabulated quadrupole moment Q (Stone, IAEA, INDC(NDS)-0833, 2021). A site's number counts its element's sites in the structure's order."], "caution": "Some of these results are doubtful; see the notes after them.", "structure": {"cell": {"a": 8.859, "c": 8.637}, "sites": [["Y", "2b", 0, 0, 0.25], ["Y", "2c", "1/3", "2/3", 0.25], ["Zn", "4f", "1/3", "2/3", 0.6016], ["Zn", "6g", 0.5, 0, 0], ["Zn", "12j", 0.369, 0.0397, 0.25], ["Zn", "12k", 0.1623, 0.3246, 0.0197]], "relaxed_in": "r²SCAN", "starting_structure": "a calculated one from the Materials Project"}, "values": {"sites": {"Y1": {"Vzz_1e21_V_per_m2": 1.51, "asymmetry": 0.0}, "Y2": {"Vzz_1e21_V_per_m2": -2.22, "asymmetry": 0.0}, "Zn1": {"Vzz_1e21_V_per_m2": -2.86, "asymmetry": 0.0, "Vzz_axis": "along c (towards a neighbouring Zn)", "isotope": "67Zn", "quadrupole_coupling_size_MHz": 8.42, "highest_NQR_line_MHz": 2.53}, "Zn2": {"Vzz_1e21_V_per_m2": -1.35, "asymmetry": 0.12, "Vzz_axis": "at 40° to its shortest bond (to Zn)", "isotope": "67Zn", "quadrupole_coupling_size_MHz": 3.99, "highest_NQR_line_MHz": 1.19}, "Zn3": {"Vzz_1e21_V_per_m2": -3.17, "asymmetry": 0.84, "Vzz_axis": "at right angles to c", "isotope": "67Zn", "quadrupole_coupling_size_MHz": 9.34, "highest_NQR_line_MHz": 2.54}, "Zn4": {"Vzz_1e21_V_per_m2": 1.4, "asymmetry": 0.27, "Vzz_axis": "at 87° to its shortest bond (to Zn)", "isotope": "67Zn", "quadrupole_coupling_size_MHz": 4.14, "highest_NQR_line_MHz": 1.22}}}, "ground_state": {"method": "r²SCAN", "program": "dft", "energy_above_hull_meV_per_atom": 0, "magnetic_order": "none"}, "notes_on_the_results": {"notes": ["At Y1 and Y2, a coarser mesh of k-points may change the gradient by up to a quarter, or by 0.04 × 10²¹ V/m² where it is small.", "Where the asymmetry is near 1, Vzz's sign and axis say little."]}, "run_times": {"this_property": ["r²SCAN single point with electric field gradients, 2 runs (38 atoms): 27 s (5×5×5 k-mesh) and 55 s (6×6×6 k-mesh) on 16 vCPUs (Intel Xeon)."]}}